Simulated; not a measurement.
{"material": "amorphous Ge₄₃Se₂₀Te₂₀S₁₇", "family": "infrared chalcogenide glasses", "design": {"base": "Ge", "second": "Te", "second_percent": 20, "third": "S", "third_percent": 17, "fourth": "Se", "fourth_percent": 20}, "nominal_atomic_percent": {"Ge": 43.0, "S": 17.0, "Se": 20.0, "Te": 20.0}, "method": "One cell of this glass, which learned potentials quenched from the melt and DFT then relaxed. One cell's values scatter about the glass's. The melts were cooled under a load, which was chosen to bring six trial glasses near their measured densities. So fast a quench leaves more disorder than a real glass has, and the composition may really crystallise or unmix. VASP then calculated the cells in r²SCAN+rVV10 at one k-point, without spin. A cell counts as relaxed if no force is over 0.15 eV/Å. A learned potential proposes how the ions follow a strain or a field, and directions in which it slides are pinned. That can leave one cell's modulus a fifth too high. The moduli are Voigt's averages, an upper bound. Neighbours are counted within 0.4 Å of the sum of their covalent radii but not across four-membered rings, and their means are over the atoms. The mean bond length averages each kind of bond's median. The formation energy is from the elements' crystals and molecules, whose runs had their own cutoff and k-meshes, with no correction. The electrons' responses are plain r²SCAN's. The spectrum is of independent electrons on a finer mesh, with the empty bands raised by HSE06's shift. Tauc's line is fitted where α is 100,000 to 400,000 per cm. The index is at 1550 nm, from that spectrum alone. The index leaves out the defects' absorption, below the Tauc gap or under 0.25 eV in r²SCAN. A nearly gapless cell's index can be a fifth from the others'.", "check_against_measurements": {"summary": "Against measurements on chalcogenide films and glasses, this method's mean error, and its root-mean-square error in a change, were: density 3% low and 4% (32 cases, and 1 with no value); Young's modulus 14% low and 20% (32 cases); index 7% high and 11% (18 cases); dielectric constant κ 4% high and 24% (8 cases, and 2 with no value); Tauc gap 22% low and 29% (27 cases). Over amorphous materials of all sorts, they were 1% high and 2% for 50 bond lengths, and 1% high and 13% for 53 coordination numbers. Between like materials the Tauc gap did no better than predicting no change. There were too few cases to judge dielectric constant κ. No formation energy or thermal conductivity was compared.", "properties": {"density": {"bar": "met", "least_change_taken_as_resolved": "10%"}, "Young's modulus": {"bar": "missed, with an error in a change of 20%, against a bar of 13% and 44% for predicting no change", "least_change_taken_as_resolved": "22%"}, "refractive index": {"bar": "missed, with an error in a change of 11%, against a bar of 3.5% and 22% for predicting no change", "least_change_taken_as_resolved": "13%"}, "mean bond length": {"bar": "missed, with an error in a change of 2.7% among films, against a bar of 2% and 22% for predicting no change", "least_change_taken_as_resolved": "4%"}, "mean coordination number": {"bar": "missed, with an error in a change of 13% (15% among films), against a bar of 10% and 69% for predicting no change", "least_change_taken_as_resolved": "17%"}}, "failed": {"Tauc gap, between like materials": "an error in a change of 29%, against a bar of 9% and 24% for predicting no change"}}, "atoms_in_the_cell": {"Ge": 43, "S": 17, "Se": 20, "Te": 20}, "density_g_per_cm3": 4.694, "youngs_modulus_gpa": 28.236, "mean_coordination": 2.8, "mean_bond_length_angstrom": 2.482, "formation_energy_ev_per_atom": -0.103, "static_dielectric_constant": 20.496, "refractive_index": 3.665, "tauc_gap_ev": 0.642, "bulk_modulus_gpa": 20.284, "shear_modulus_gpa": 11.134, "electronic_dielectric_constant": 11.146, "hse06_gap_between_levels_at_gamma_ev": 0.889, "failures": [], "structure_from_the_learned_potential": {"cubic_cell_side_angstrom": 13.998, "positions_angstrom": {"Ge": [[2.872, 1.711, 2.424], [5.445, 13.261, 1.081], [9.596, 6.889, 11.401], [8.408, 1.664, 13.933], [2.225, 10.57, 9.118], [9.038, 1.463, 6.941], [9.987, 4.899, 4.696], [2.918, 13.069, 0.565], [9.383, 10.514, 12.174], [9.177, 4.555, 10.016], [9.461, 3.614, 2.606], [11.123, 3.687, 0.765], [5.729, 3.872, 6.505], [0.601, 5.58, 4.782], [1.793, 7.795, 2.088], [9.394, 10.19, 8.239], [12.362, 11.372, 6.762], [10.951, 8.326, 4.667], [0.019, 1.403, 13.983], [1.653, 2.946, 7.569], [5.407, 1.837, 12.186], [0.925, 5.219, 0.419], [13.028, 1.086, 6.939], [1.008, 4.456, 12.019], [12.103, 11.535, 3.768], [7.848, 6.229, 4.426], [8.398, 6.863, 7.737], [12.238, 12.152, 0.41], [3.46, 8.361, 5.96], [6.045, 1.156, 4.28], [3.222, 2.069, 9.311], [1.954, 12.78, 7.839], [9.726, 7.144, 1.323], [4.689, 8.751, 0.606], [12.445, 10.757, 10.347], [1.197, 11.682, 13.178], [5.488, 10.974, 5.749], [7.641, 9.455, 2.13], [6.097, 13.363, 8.337], [7.196, 9.216, 12.116], [11.695, 4.572, 6.718], [2.454, 6.69, 9.199], [4.643, 10.077, 9.212]], "S": [[5.203, 1.404, 1.919], [5.833, 10.354, 13.573], [7.946, 7.301, 12.999], [13.888, 10.659, 0.735], [4.399, 12.852, 6.98], [5.846, 5.906, 5.269], [2.833, 9.682, 1.412], [8.612, 8.413, 9.569], [13.073, 6.324, 6.327], [5.767, 8.055, 2.375], [4.378, 2.495, 4.993], [13.679, 2.698, 12.055], [7.888, 2.937, 5.701], [10.572, 11.613, 5.442], [5.499, 9.089, 7.409], [3.453, 10.378, 4.945], [11.128, 6.385, 3.265]], "Se": [[8.0, 13.273, 6.88], [12.875, 13.106, 8.332], [2.224, 13.307, 2.787], [11.628, 9.545, 2.636], [1.144, 1.38, 5.825], [0.026, 7.397, 0.549], [7.202, 3.416, 12.874], [6.208, 11.7, 10.045], [1.027, 8.005, 4.294], [11.902, 9.438, 8.079], [10.687, 5.912, 8.51], [11.058, 5.759, 13.634], [8.309, 8.618, 4.477], [12.165, 13.489, 2.403], [1.545, 8.667, 7.816], [2.539, 1.33, 13.735], [0.061, 11.445, 5.14], [7.098, 5.147, 8.948], [10.692, 1.877, 13.222], [8.566, 1.432, 2.334]], "Te": [[3.162, 5.529, 1.769], [5.31, 7.935, 10.642], [0.038, 6.139, 10.315], [2.661, 5.225, 6.814], [7.635, 5.344, 1.865], [5.92, 1.816, 9.291], [9.899, 12.094, 10.214], [2.305, 13.884, 10.29], [13.267, 3.001, 8.706], [3.464, 4.026, 11.053], [7.07, 13.621, 12.95], [6.566, 11.984, 3.046], [13.547, 3.55, 1.916], [4.102, 6.829, 12.945], [11.091, 1.272, 5.257], [13.213, 13.188, 12.212], [11.444, 8.906, 12.152], [1.419, 9.687, 11.467], [9.686, 11.806, 0.397], [9.712, 1.955, 9.384]]}}, "structure_relaxed_by_dft": {"cubic_cell_side_angstrom": 14.026, "positions_angstrom": {"Ge": [[3.049, 1.817, 2.878], [5.412, 13.319, 1.043], [9.822, 7.019, 11.243], [8.422, 1.71, 13.933], [2.208, 10.599, 9.086], [8.985, 1.475, 6.914], [10.014, 4.928, 4.651], [2.901, 13.287, 0.503], [9.402, 10.604, 12.231], [9.147, 4.55, 10.029], [9.476, 3.713, 2.517], [11.188, 3.707, 0.723], [5.96, 4.007, 6.739], [0.564, 5.598, 4.83], [1.875, 7.851, 2.128], [9.459, 10.203, 8.194], [12.419, 11.319, 6.787], [11.031, 8.297, 4.699], [0.131, 1.405, 0.065], [1.482, 2.906, 7.697], [5.356, 1.778, 12.191], [0.942, 5.209, 0.511], [12.896, 1.053, 6.97], [1.037, 4.494, 12.118], [12.173, 11.548, 3.785], [7.898, 6.23, 4.285], [8.44, 6.921, 7.669], [12.263, 12.195, 0.408], [3.383, 8.281, 5.96], [6.083, 0.984, 4.158], [3.166, 1.995, 9.331], [1.919, 12.837, 7.85], [9.926, 7.216, 1.256], [4.693, 8.786, 0.621], [12.51, 10.845, 10.404], [1.226, 11.813, 13.186], [5.46, 10.926, 5.761], [7.554, 9.548, 2.196], [6.108, 13.361, 8.333], [7.256, 9.212, 12.108], [11.777, 4.49, 6.559], [2.451, 6.691, 9.223], [4.638, 10.112, 9.204]], "S": [[5.266, 1.424, 1.866], [5.912, 10.349, 13.641], [8.12, 7.291, 12.852], [13.962, 10.743, 0.717], [4.42, 12.783, 7.016], [5.933, 5.826, 5.218], [2.855, 9.77, 1.44], [8.663, 8.472, 9.564], [13.056, 6.412, 6.317], [5.724, 8.094, 2.44], [4.151, 1.883, 4.978], [13.668, 2.795, 12.234], [7.902, 3.031, 5.736], [10.641, 11.61, 5.452], [5.558, 9.095, 7.439], [3.409, 10.337, 4.99], [11.213, 6.399, 3.232]], "Se": [[7.994, 13.291, 6.863], [12.932, 13.07, 8.345], [2.162, 13.437, 2.72], [11.768, 9.538, 2.671], [0.928, 1.474, 5.828], [0.047, 7.394, 0.676], [7.076, 3.415, 12.953], [6.208, 11.729, 10.088], [1.085, 8.02, 4.342], [11.92, 9.4, 8.119], [10.613, 5.78, 8.391], [11.234, 5.771, 13.627], [8.345, 8.615, 4.481], [12.161, 13.511, 2.429], [1.488, 8.643, 7.84], [2.577, 1.455, 13.62], [0.108, 11.455, 5.173], [7.019, 5.2, 8.84], [10.678, 1.952, 13.147], [8.635, 1.499, 2.305]], "Te": [[3.22, 5.561, 1.815], [5.308, 7.986, 10.673], [0.064, 6.158, 10.388], [2.592, 5.148, 6.874], [7.705, 5.499, 1.71], [5.919, 1.801, 9.238], [9.917, 12.13, 10.223], [2.371, 13.797, 10.369], [13.125, 2.735, 8.936], [3.456, 3.995, 11.074], [7.133, 13.671, 12.96], [6.358, 12.043, 3.125], [13.55, 3.489, 1.969], [4.117, 6.832, 13.034], [10.988, 1.246, 5.233], [13.189, 13.237, 12.21], [11.512, 9.069, 12.28], [1.455, 9.799, 11.51], [9.696, 11.865, 0.457], [9.629, 1.937, 9.37]]}}, "run_times": ["melt and quench on a learned NEP in LAMMPS, and an anneal on PET-MAD-S 1.6, 6 runs (100 atoms): 1,062 to 1,440 s each on 4 vCPUs (AMD EPYC).", "r²SCAN+rVV10 relaxation in VASP, 6 runs (100 atoms): 547 to 1,139 s each on 16 vCPUs (AMD EPYC, Intel Xeon).", "r²SCAN response to a field in VASP, 4 runs (100 atoms): 1,588 to 3,705 s each on 16 vCPUs (AMD EPYC, Intel Xeon).", "r²SCAN+rVV10 force constants in VASP, 4 runs (100 atoms): 409 to 715 s each on 16 vCPUs (AMD EPYC, Intel Xeon).", "r²SCAN+rVV10 elastic constants in VASP, 6 runs (100 atoms): 826 to 1,251 s each on 16 vCPUs (AMD EPYC, Intel Xeon).", "HSE06 levels in VASP, 4 runs (100 atoms): 188 to 462 s each on 16 vCPUs (AMD EPYC, Intel Xeon).", "r²SCAN optical spectrum in VASP, 4 runs (100 atoms): 416 to 670 s each on 16 vCPUs (AMD EPYC, Intel Xeon)."]}